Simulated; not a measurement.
{"formula": "RbTlGeS3", "space_group": "C2/m", "property": "Bader charges", "method": {"name": "r²SCAN+rVV10, with Bader's analysis of the density", "program": "our DFT code", "known_error": "In our tests on over 100 crystals, our DFT code's and VASP's mean charges of an element differed by 0.01 e in the median, and by about 0.3 e at most, in perchlorates, where our DFT code's match a calculation with all the electrons."}, "notes": ["Sites are numbered by element in the order of the structure's list, and are given only where an element's atoms differ by 0.05 e or more.", "A Bader charge is not an oxidation state: in a salt it's usually smaller, and in an alloy it also counts how the atoms share the space.", "Our own script averages the atoms' charges, and gives any maximum of the density on a bond between two like atoms of a non-metal or metalloid to those atoms.", "The values leave out spin–orbit coupling.", "The remaining notes are on the crystal's structure and ground state.", "The gap in r²SCAN+rVV10 is typically 20 to 30% too narrow, by our tests."], "structure": {"cell": {"a": 12.91, "b": 6.743, "c": 9.463, "beta": 124.53}, "sites": [["Rb", "4i", 0.2035, 0, 0.8264], ["Tl", "4i", 0.4013, 0, 0.6124], ["Ge", "4i", 0.1169, 0, 0.1886], ["S", "4g", 0, 0.2481, 0], ["S", "4i", 0.1108, 0, 0.4125], ["S", "4i", 0.3055, 0, 0.2444]], "relaxed_in": "r²SCAN+rVV10", "starting_structure": "a calculated one, made by putting other elements into a structure from the Materials Project or the Crystallography Open Database and relaxing it with the learned potential PET-OMat"}, "values": {"mean_charges_e": {"Rb": 0.84, "Tl": 0.61, "Ge": 1.4, "S": -0.95}, "charges_of_unlike_sites_e": {"S1": -0.9, "S2": -0.96, "S3": -0.99}, "mean_basin_volumes_Å3": {"Rb": 28.2, "Tl": 31.2, "Ge": 12.9, "S": 32.4}}, "ground_state": {"method": "r²SCAN+rVV10", "program": "our DFT code", "energy_above_hull_meV_per_atom": 0, "magnetic_order": "none"}, "run_times": {"this_property": ["Our DFT code, r²SCAN+rVV10 single point with Bader charges (12 atoms, 120 k-points): 7 s on 16 vCPUs (AMD EPYC)."]}}